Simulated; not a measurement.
{"formula": "La2Ti2SiO9", "space_group": "C2/m", "property": "point defect", "of": {"defect": "O vacancy", "site": ["O", "8j", 0.1605, 0.2604, 0.4819]}, "method": {"name": "DD-RSH-CAM supercell at one k-point, with the atoms held where r²SCAN left them after a search in PBEsol, and corrected for its size", "program": "VASP 6.6.1, with our DFT code for the band gap and the permittivities, and pydefect 0.10.1 for the correction", "known_error": "Seven anion vacancies' levels were 0.2 eV from measured ones on average."}, "notes": ["The remaining notes are on the crystal's structure and ground state.", "In a wide-gap oxide of Ti, V, Nb, Ta, Mo or W, the gap in r²SCAN is typically 0 to 15% below the measured edge of absorption, by our tests."], "caution": "Some of these results are doubtful; see the notes after them.", "values": {"host_band_gap_eV": 5.54, "stable_charges": null, "transition_levels": [{"charges": "+2/+1", "above_valence_band_eV": null, "below_conduction_band_eV": null}, {"charges": "+1/0", "above_valence_band_eV": null, "below_conduction_band_eV": null}]}, "structure": {"cell": {"a": 17.025, "b": 5.744, "c": 7.66, "beta": 111.09}, "sites": [["La", "4i", 0.1057, 0, 0.6947], ["La", "4i", 0.2114, 0, 0.3042], ["Ti", "4g", 0, 0.2412, 0], ["Ti", "4i", 0.4187, 0, 0.5523], ["Si", "4i", 0.3382, 0, 0.0208], ["O", "4h", 0, 0.2783, 0.5], ["O", "4i", 0.0242, 0, 0.1779], ["O", "4i", 0.2451, 0, 0.8695], ["O", "4i", 0.3463, 0, 0.2368], ["O", "4i", 0.4726, 0, 0.814], ["O", "8j", 0.1169, 0.2576, 0.0126], ["O", "8j", 0.1605, 0.2604, 0.4819]], "relaxed_in": "r²SCAN", "starting_structure": "a measured one from the Crystallography Open Database"}, "ground_state": {"method": "r²SCAN", "program": "our DFT code", "energy_above_hull_meV_per_atom": 0, "magnetic_order": "none"}, "notes_on_the_results": {"notes": ["Charges from +2 to 0 were calculated, in a supercell of 84 atoms whose images lie 9.6 Å apart. There, at one mean-value k-point, away from Γ, VASP relaxed six defect structures with PBEsol, and then, with r²SCAN, the best at each charge that the defect held. A relaxation stops, often at its first step in the second functional, once it is predicted to gain under 4 meV more in the first or 8 meV in the second, and that gain is counted. One that runs out of steps may have up to 50 meV left. The size correction (after Kumagai and Oba) uses a static permittivity of 26 to 40 by axis. Of three sites it is on the one that is lowest at a charge of +2, by 0.60 and 1.29 eV in PBEsol. Its other charges were started only there, and on another site its levels may differ. Of the seven sites that O has, only three were calculated.", "VASP then ran DD-RSH-CAM on two of the defect's structures and on the perfect cell, with the atoms held. Those are the states that were stable in r²SCAN or might become so, and the hybrid hasn't tested any other charge. The valence-band top is the perfect cell's highest level, moved by r²SCAN's step from its k-point to the true top, and the gap of 5.5 eV is DD-RSH-CAM's by our DFT code. DD-RSH-CAM's share of exact exchange falls from 100% at short range to 22% at long range, which is the inverse of the crystal's electronic permittivity, and is half way between at 0.3 Å. Where a band edge is made of d levels whose shell isn't full, DD-RSH-CAM's gap can be far too wide: by 1 to 3 eV in the monoxides from MnO to NiO (Liu et al., 2020, J. Phys.: Condens. Matter 32, 015502). In our tests it is 0.7 eV too wide in TiO₂, whose shell is empty, and in LiCoO₂, whose cobalt has no moment, it is 6.5 eV where HSE06 gives 4.2.", "The study in r²SCAN has these doubts. An electron traps itself beside it by 0.77 eV, and in the perfect crystal by 0.62 eV, so the defect hardly binds it, and the energy and levels at a charge of +1 aren't counted. The hybrid ran only on its structures, so a level beside a charge of +1 isn't settled here either.", "As the Fermi level rises through the gap, the defect's charge seems to go from +2 to +1, then 0. (+2/+1) isn't settled, and came out 4.51 eV above the valence-band top and 1.03 eV below the conduction-band bottom. (+1/0) isn't settled: at a charge of 0, a further electron may well be held like the one before it, but this method can't show by how much. It isn't known whether the defect can turn negative.", "Counting from the valence-band top, the study from r²SCAN's energies, in HSE06's gap of 4.3 eV, has (+2/+1) at 3.49 eV; (+1/0) not settled. That puts (+2/+1) 0.76 eV below HSE06's conduction-band bottom. That study's energy at a charge of +1 isn't plain r²SCAN's, whose self-interaction tends to spread a carrier. The trapped electron's energy is taken from its orbital, as calculated in the same structure without that carrier. Not all of that study's levels are settled.", "At a charge of +2, its nearest Ti (at first 1.88 Å away) moves about 0.3 Å outwards. At a charge of +1, with one unpaired electron and 88% of the atoms' spin on two Ti, its nearest Ti (at first 1.88 Å away) moves about 0.3 Å outwards.", "At a charge of +1, DD-RSH-CAM leaves a force of 1.0 eV/Å, net of any in the perfect cell, on an atom, so that state might gain up to some tenths of an eV by relaxing. With self-interaction taken out, the study in r²SCAN traps an electron 0.76 eV from the conduction-band bottom, at a charge of +1. Methods can differ by half an eV or more on such a carrier, even on one structure."]}, "run_times": {"this_property": ["Our DFT code, r²SCAN DFPT permittivity and Born charges with their ground state (28 atoms, 36 k-points, further k-points of its own for the field's response): 30 s on 16 vCPUs (AMD EPYC).", "Our DFT code, RPA@r²SCAN dielectric matrix at one q-point with its ground state (28 atoms, 3 k-points, 1,458 empty bands, 150 eV screening cutoff): 51 s on 16 vCPUs (AMD EPYC).", "Our DFT code, DD-RSH-CAM single point (28 atoms, 16 k-points): 93 s on 16 vCPUs (AMD EPYC).", "Our DFT code, DD-RSH-CAM's screened stand-in single point with band energies (28 atoms, 16 k-points, bands at 2 k-points): 2.3 min on 16 vCPUs (AMD EPYC).", "Our DFT code, r²SCAN single point (28 atoms, 36 k-points): 7 s on 16 vCPUs (AMD EPYC).", "Our DFT code, HSE06 single point with band energies (28 atoms, 16 k-points, bands at 2 k-points): 2.2 min on 16 vCPUs (AMD EPYC).", "Our DFT code, r²SCAN single point with band energies (28 atoms, 60 k-points, bands at 4 k-points): 20 s on 4 vCPUs (AMD EPYC 9R45).", "Our DFT code, r²SCAN DFPT Γ-point phonons, permittivity and Born charges with their ground state (28 atoms, 36 k-points, further k-points of its own for the field's response): 93 s on 16 vCPUs (AMD EPYC).", "pydefect, finite-size charge corrections, 11 runs: 2 to 4 s each on 4 vCPUs, summing to 31 s.", "Its runs, timed or not, include those on the perfect crystal, and the semilocal search for the defect's structures."]}}